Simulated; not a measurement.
{"formula": "K5AtCl4", "space_group": "R-3m", "property": "refractive index and optical absorption", "method": {"name": "r²SCAN with spin–orbit coupling, by independent particles, with the shift that would give HSE06's gap without the coupling, and without excitons, local fields or phonons", "program": "dft", "known_error": "In our tests it missed 15 measured gaps of compounds of Tl, Pb or Bi by 0.4 eV on average, mostly too low, and eight refractive indices were 4% too high."}, "notes": ["Each transition is smeared by 0.1 eV, which limits how well an onset is placed.", "The onsets rest on HSE06's gap, which is too narrow in such halides, and leave out excitons, which lower a real edge and so take back part of that error. In our tests on five, that gap lay from 1.5 eV under the measured edge of absorption to 0.3 above it.", "The remaining notes are on the crystal's structure and ground state.", "Nearly all the compounds of At from which the hull is built are copies of like elements' compounds, so a missing competing phase is likelier than usual.", "Spin–orbit coupling, left out unless a result names it, is strong in At. In our r²SCAN tests it raised four astatides' formation energies by 0.2 eV per At atom, lowered KAtF₄'s by as much, and narrowed the astatides' gaps by up to 0.9 eV.", "The gap in r²SCAN+rVV10 is typically 20 to 30% too narrow, by our tests.", "With spin–orbit coupling a gap in r²SCAN+rVV10 is usually too narrow, so it needn't be nearer the real one than the gap without."], "values": {"refractive_index_at_long_wavelengths": 1.64, "electronic_permittivity": 2.69, "refractive_index_at_589_nm": 1.67, "refractive_index_at_589_nm_by_polarisation": {"across c": 1.67, "along c": 1.68}, "birefringence_at_long_wavelengths": 0.006, "birefringence_at_589_nm": 0.005, "abbe_number": 26, "onset_of_direct_absorption_at_1_per_μm_eV": 3.96, "onset_above_band_gap_eV": 0.96, "onset_of_direct_absorption_at_10_per_μm_eV": 5.42, "direct_absorption_at_589_nm_per_μm": 0, "efficiency_of_an_ideal_solar_cell_0.5_μm_thick_by_direct_absorption_percent": 2.0}, "structure": {"cell": {"a": 4.539, "c": 55.701}, "sites": [["K", "3a", 0, 0, 0], ["K", "6c", 0, 0, 0.2084], ["K", "6c", 0, 0, 0.3957], ["At", "3b", 0, 0, 0.5], ["Cl", "6c", 0, 0, 0.0936], ["Cl", "6c", 0, 0, 0.3022]], "relaxed_in": "r²SCAN+rVV10", "starting_structure": "a guess, made by putting other elements into another crystal's structure, with its cell estimated from like compounds, by learned potentials and a fit to DFT's volumes"}, "ground_state": {"method": "r²SCAN+rVV10", "program": "dft", "energy_above_hull_meV_per_atom": 16, "magnetic_order": "none"}, "notes_on_the_results": {"notes": ["Every transition is moved up by 0.40 eV, which without the coupling would make the least direct gap 3.86 eV, as in HSE06. The coupling narrows r²SCAN's least direct gap by 0.87 eV, to 2.60 eV, which the shift makes 2.99 eV. It narrows r²SCAN's band gap by 0.87 eV, and the same change turns the 3.86 eV in HSE06 into 2.99 eV.", "Direct absorption that is under 1 per μm, but can still matter in a thick piece, begins at the least direct gap of 2.99 eV.", "Some polarisation reaches 1 per μm at 3.20 eV, and at 4.05 eV all of them do, a spread of 0.86 eV. By axis, it is first reached at 3.20 eV across c and 4.05 eV along c. In between, the strongest absorption falls back to 0.99 per μm, at 3.30 eV.", "Up to 10 eV, the mean ε₂, smoothed by 0.1 eV, has peaks of 1.6 at 6.6 eV and 3.8 at 8.9 eV.", "Sunlight (AM1.5G) offers 1.9 mA/cm² above the band gap of 2.99 eV, of which a film 500 nm thick on a mirror, with no reflection at its front, absorbs 0.8. With only the radiative loss of a perfect absorber with that gap, a film's efficiency would be 2.0%.", "Without the coupling, by the same functional and shift, absorption would reach 1 per μm at 4.04 eV, which is 0.18 eV above its band gap of 3.86 eV; the spread between polarisations would be 1.28 eV; the index at 589 nm would be 1.66; the Abbe number would be 32.3; a film's efficiency would be 0.1%."]}, "run_times": {"this_property": ["r²SCAN single point, 2 runs (10 atoms): 6 s (25 k-points) and 16 s (128 k-points) on 4 vCPUs (Intel Xeon).", "r²SCAN single point with band energies, 2 runs (10 atoms, 25 k-points): 8 s (bands at 35 k-points) and 8 s (bands at 8 k-points) on 4 vCPUs.", "HSE06 single point with band energies (10 atoms, 16 k-points, bands at 2 k-points): 9 s on 16 vCPUs (AMD EPYC).", "r²SCAN+SOC single point with band energies (10 atoms, 25 k-points, with a search for the band edges over many further k-points): 31 s on 16 vCPUs (AMD EPYC).", "r²SCAN+SOC single point with independent-particle optics (10 atoms, 49 k-points, 3,136-point k-mesh for the optics, 116 empty bands): 40 min on 16 vCPUs (Intel Xeon).", "r²SCAN single point with independent-particle optics (10 atoms, 49 k-points, 3,136-point k-mesh for the optics, 58 empty bands): 56 s on 16 vCPUs (AMD EPYC).", "r²SCAN single point with independent-particle optics (10 atoms, 64 k-points, 58 empty bands, k·p interpolation between the k-points): 3.0 min on 4 vCPUs (Intel Xeon).", "Together these used 11 vCPU-hours."]}}